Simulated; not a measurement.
{"film": "amorphous In–Ga–Zn oxide (In:Ga:Zn = 1:3:2)", "defect": "one added H", "method": "Plane-wave PAW DFT in VASP 6.6.1, with the potentials In_d, Ga_d_GW, Zn, O and H, at 450 eV, in a periodic amorphous cell of about 72 metal atoms, made self-consistent at the one k-point (¼, ¼, ¼). Each run begins with a rough one in PBEsol, which in a charged cell gives a BRMIX warning, as it starts from neutral atoms. Every run is a single point at a structure that r²SCAN relaxed in our DFT code, in a cell that a learned potential had quenched. A defect's structure is a minimum from a search about one site. It needn't be the lowest there, nor its charge the stable one. The cell has one defect for about 100 O, and a uniform background cancels any charge. Its O are matched to the perfect film's by the least movement, which also names any vacant site, and a distance from the defect is from the nearest of that site and its H. r²SCAN and LAK are meta-GGAs, and HSE06 is a screened hybrid. A quadrupole coupling, as NMR sees it, is C_Q = eQV_zz/h, where V_zz is the largest principal value in size of the electric field gradient at the nucleus, with the atoms at rest and no spin. η is that tensor's asymmetry, from 0 to 1, and near 1 the sign of C_Q means little. Q is 2.85783 for ²H, −25.58 for ¹⁷O, 772 for ¹¹⁵In, 107 for ⁷¹Ga and 122 for ⁶⁷Zn, in mb (Pyykkö, Mol. Phys. 116, 1328, 2018), the last good to 8%. The cores are frozen, so their polarisation is left out. The atoms described are any H, any hydroxyl's O, the nearest metal to any H on metal and, where electrons are trapped, the nearby metal or pair of metals whose spheres gain most s electrons in r²SCAN. Beside an H, those must also match the metals that hold the electrons in our DFT code. If that leaves no O or no metal, the most changed one is added, which is that within 4 Å whose 1s level the defect moves most, up or down. In, Ga and Zn count as bonded to O within 2.65, 2.35 and 2.5 Å, and to H within 2.45, 2.2 and 2.25, and H to O within 1.3.", "film's_making": "The film is modelled by 8 cubic, periodic and stoichiometric cells of 168 atoms, with no surface and no hydrogen of their own. A learned potential cooled each from a melt, at 10 K/ps from 1,900 to 700 K, at no pressure. r²SCAN relaxed the cells to zero pressure, though a cube keeps a shear stress of about 1 GPa, and aged them: it put a vacancy (neutral, and +2) or a proton at each O, or a hydride beside each metal atom, relaxed, undid that and relaxed again, and kept any form that was over 0.04 eV lower with no O–O or metal–metal bond. A wider search can still find lower ones. A sputtered or ALD film isn't made so, and its structure may differ.", "known_errors": "Against PySCF's r²SCAN with all electrons in 11 small molecules, the gradients at In, Ga and Zn were on average 10 to 12% too small with the usual potentials, and 2 to 4% with semicore ones, which free the next s and p shells. With either they were about 4% too small at O, and 3% too large at H. In four cells of amorphous InGaZnO₄, semicore potentials raised In's by 10%, Ga's by 9% and Zn's by 4%. No value here is corrected for that. In five defects' cells with the usual potentials, a cutoff of 600 eV or four k-points moved an element's in r²SCAN by under 1% on average. No larger cell was tried, and no second code has repeated a film.", "lab_check": "Against seven measured couplings of Zn, Ga and O in crystalline oxides and hydroxides, r²SCAN's median miss was 20%, which misses our bar of 15%, LAK's 20% and HSE06's 18%. r²SCAN's were 20 to 26% too small at three Ga, 43% at the one Zn, and up to 17% too large at three O. With semicore potentials, which we tried afterwards, its median miss was 18%. We found none at In or H, or in a film.", "series": "Quadrupole couplings: added H atoms in amorphous In–Ga–Zn oxide (In:Ga:Zn = 1:3:2)", "cell": {"name": "cell 6, site 142", "atoms_with_no_defect": "In12 Ga36 Zn24 O96", "side_Å": 12.77, "film's_density_g/cm³": 5.48}, "charge": "−1", "hydrogen_is": "a hydroxyl", "atoms_within_4_Å_of_the_defect_or_described_below,_by_their_numbers_in_this_cell,_xyz_in_Å": "H 168: 0.00 0.00 0.00; O 119: 0.86 -0.44 0.23; O 90: -1.51 0.40 -0.38; Ga 13: 0.83 -2.22 -0.75; Zn 49: 1.22 -0.26 2.22; Zn 68: -2.23 -0.60 1.12; Ga 40: -1.52 2.21 -0.04; O 141: -0.66 0.25 2.60; In 2: -1.31 0.14 -2.55; Ga 32: 2.84 -0.05 -0.43; O 148: -0.71 2.22 -2.16; Zn 57: -1.56 -2.64 -0.99; O 167: 0.01 3.19 0.46; O 137: 2.54 1.67 -1.13; O 105: 2.48 -1.62 -1.37; O 142: 3.05 0.02 1.42; O 116: -1.65 -2.39 1.78; O 109: 0.66 0.09 -3.57; Ga 28: 0.08 -3.02 2.03; Zn 64: 2.10 3.10 0.08; O 127: -3.33 -1.78 -0.24; O 85: -1.84 -1.89 -2.75; O 128: -2.32 2.52 1.68; O 81: 1.41 -3.55 0.66; O 121: 1.38 -2.11 2.99; In 0: 1.37 2.15 -2.99", "about_this_form": ["Its H is bonded as at charge +1, and metals nearby trap the two further electrons. Except in Ga-rich films with no In, such forms nearly always lie over their site's form at +1 in HSE06, even with the Fermi level at the conduction edge.", "The film doesn't go back once this defect is undone, so its changes include a lasting rearrangement."], "nuclei": [{"nucleus": "²H of atom 168", "is": "a hydroxyl's H", "neighbours_(and_how_many_O_each_metal_has)": "nearest O at 0.997 and 1.61 Å; its O has Ga at 2.02 Å (3 O), Zn at 2.03 Å (5 O), Ga at 2.12 Å (5 O)", "C_Q_MHz": {"r²SCAN": 0.195, "LAK": 0.193, "HSE06": 0.196}, "η": {"r²SCAN": 0.02, "LAK": 0.02, "HSE06": 0.02}}, {"nucleus": "¹⁷O of atom 119", "is": "a hydroxyl's O", "neighbours_(and_how_many_O_each_metal_has)": "Ga at 2.02 Å (3 O), Zn at 2.03 Å (5 O), Ga at 2.12 Å (5 O); H at 0.997 Å", "from_the_defect_Å": 1.0, "in_the_perfect_film": "Ga at 1.83 Å (4 O), Ga at 1.87 Å (4 O), Zn at 2.01 Å (4 O)", "moved_from_there_Å": 1.95, "in_the_perfect_film_in_r²SCAN": {"C_Q_MHz": -3.73, "η": 0.72}, "C_Q_MHz": {"r²SCAN": -4.2, "LAK": -4.49, "HSE06": -4.31}, "η": {"r²SCAN": 0.23, "LAK": 0.18, "HSE06": 0.19}}, {"nucleus": "⁷¹Ga of atom 13", "is": "a metal with a share of the trapped electrons", "neighbours": "O at 1.87, 2.02 and 2.03 Å; nearest metal Zn at 2.43 Å", "from_the_defect_Å": 2.48, "in_the_perfect_film": "O at 1.80, 1.83, 1.85 and 1.93 Å; nearest metal Zn at 2.78 Å", "moved_from_there_Å": 0.58, "s_electrons_gained_in_r²SCAN": 0.17, "in_the_perfect_film_in_r²SCAN": {"C_Q_MHz": -20.2, "η": 0.54}, "C_Q_MHz": {"r²SCAN": -41.3, "LAK": -43.0, "HSE06": -43.3}, "η": {"r²SCAN": 0.08, "LAK": 0.08, "HSE06": 0.07}}], "other_atoms_within_4_Å": {"columns": "the atom (and its neighbours), its distance from the defect in Å, C_Q in MHz in the perfect film in r²SCAN, the same here in r²SCAN, LAK and HSE06, and η here in r²SCAN", "rows": ["O 90 (InGaZn) 1.61 5.21 3.76 3.50 3.97 0.44", "Zn 49 (5 O, was 4 O) 2.55 31.3 -16.8 -17.1 -17.1 0.41", "Zn 68 (5 O) 2.56 -22.0 -16.2 -16.6 -16.8 0.65", "Ga 40 (5 O) 2.68 -19.2 15.6 15.9 16.0 0.54", "O 141 (GaZn3) 2.69 3.66 2.95 2.79 3.05 0.73", "In 2 (6 O) 2.87 252 231 230 244 0.23", "Ga 32 (5 O, was 4 O) 2.87 7.5 11.1 11.5 11.5 0.87", "O 148 (In2Ga2) 3.17 -3.33 -3.16 -3.03 -3.30 0.80", "Zn 57 (3 O, was 4 O) 3.22 -23.2 27.2 28.1 28.2 0.45", "O 167 (GaZn3) 3.22 -2.70 -2.67 -2.51 -2.83 0.89", "O 137 (InGa2Zn, was InGaZn) 3.24 2.73 -1.75 -1.62 -1.87 0.97", "O 105 (Ga2Zn) 3.27 3.91 -2.38 -2.22 -2.49 0.98", "O 142 (Ga2Zn) 3.36 5.67 4.42 4.11 4.60 0.76", "O 116 (InGaZn, was InGaZn2) 3.40 1.71 -4.24 -4.16 -4.34 0.79", "O 109 (In3Zn) 3.64 -2.26 -1.67 -1.58 -1.74 0.24", "Ga 28 (4 O) 3.64 25.5 -19.6 -19.7 -20.3 0.90", "Zn 64 (5 O) 3.74 -25.6 -23.5 -23.8 -24.4 0.48", "O 127 (InGaZn2) 3.79 -4.22 -4.24 -4.02 -4.46 0.12", "O 85 (In2Zn) 3.81 4.25 -3.85 -3.59 -4.22 0.60", "O 128 (Ga2Zn) 3.82 5.47 5.57 5.26 5.71 0.94", "O 81 (Ga2Zn2, was GaZn2) 3.88 -3.47 2.85 2.68 2.89 0.78", "O 121 (Ga2Zn) 3.91 4.47 4.54 4.32 4.68 0.41", "In 0 (6 O) 3.93 -81 -76 -75 -81 0.67"]}, "run_times": ["r²SCAN ground state, with core levels and field gradients, in VASP, 2 runs (168 to 169 atoms): 833 to 1,169 s each on 16 vCPUs (AMD EPYC).", "LAK ground state, with core levels and field gradients, in VASP (169 atoms): 834 s on 16 vCPUs (AMD EPYC).", "HSE06 ground state, with core levels and field gradients, in VASP (169 atoms): 3,109 s on 16 vCPUs (Intel Xeon)."]}